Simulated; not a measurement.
{"fragment": "cyclo[C(CH2CH3)(SiI2)CHCHCHCH]", "formula": "SiC7H9I2", "face": "NiSi(010)", "about": "Part of a network of reactions for the thermal atomic layer deposition of NiSi on itself. The slab was cut from the crystal at rev-vdW-DF2's lattice (a = 5.156, b = 3.364, c = 5.600 Å), and is 6.7 Å thick, with its lowest 40% of atoms held and Ni and Si outermost. In rev-vdW-DF2 its surface energy is 16% above that of the lowest face that was tried, (111), at chemical potentials midway between those of the film's equilibria with its two neighbouring solids. In rev-vdW-DF2's tests of this slab with Cl, CO and an adatom, a finer k-mesh than the energies' moved an energy of adsorption by up to 0.01 eV (0.9%), a wider cell (where the site was the same) by 0.05 eV (3.9%), and more held layers by 0.03 eV (2.3%), where the percentages are of those energies' mean size. Large adsorbates in the wide cell also shift the top atoms sideways, by up to 0.5 Å, which those tests don't cover. ", "method": "Plane-wave PAW DFT. rev-vdW-DF2 made the structures and vibrations, from starts that learned potentials proposed, and r²SCAN+rVV10, optB88-vdW and RPBE are single points on those structures. optB88-vdW is close kin to rev-vdW-DF2, so their agreement shows little, and RPBE has no dispersion, so it binds large fragments too weakly. A star marks what is adsorbed. Each fragment is alone in its cell on a clean face, where a film that grows is crowded and rough. Energies are electronic, with no zero-point energy unless they say so. The slab is Ni60Si60, with its lowest 48 atoms held, in a cell of 1.73 nm² by 25 Å, with a dipole correction. Its k-mesh is 2×2 shifted for structures and 3×3 shifted for energies, which are extrapolated from a Gaussian smearing of 0.2 eV. Each energy had a search for lower electronic states. rev-vdW-DF2's also tested for a magnet, and the other methods have spin only where it found one. Free molecules and solids were relaxed in rev-vdW-DF2 too, in cells and meshes of their own, and each method has one cutoff for them and the slab. Atoms count as bonded within 1.22 times the sum of their covalent radii plus 0.1 Å, and hollows of different stacking aren't told apart. Wavenumbers are with the slab held still, so by the reduced mass the stretch of a bond to one of its atoms is too low, by up to about half where that atom is much the lighter.", "search": "The learned potential PET-MAD relaxed 112 starts, which were made by docking it at random sites. It then tried 96 changes to the lowest. Another learned potential relaxed 144 more starts. DFT relaxed 4 of the proposed structures.", "known_errors": ["Against 9 binding energies of H, O and small molecules on Ru, Rh and Ir, derived from measurements, the mean absolute error was 0.33 eV (29% of the mean size) in rev-vdW-DF2, 0.49 (43%) in r²SCAN+rVV10, 0.33 (29%) in optB88-vdW and 0.29 (25%) in RPBE. In rev-vdW-DF2, all of them were too strong. RPBE's error is mostly that of NH₃ and two alkanes, which it binds too weakly or not at all. In rev-vdW-DF2, 7 differences between them of over 0.2 eV (0.61 on average) were 25% off, and 100% had the right sign. So rev-vdW-DF2 missed our pass mark (0.2 eV and 25%, with differences under 50% off and 85% right in sign). Trends between faces are barely tested. No measured case had a halogen, a precursor or a large ligand, or was on Mo or a compound.", "A random 75 early fragments were searched again, about three times as hard and from another seed. In rev-vdW-DF2 that found a state over 0.1 eV lower (3% of a mean formation energy) in 6 of them, by at most 0.8 eV. The larger ones among them had had about 50 to 65 starts on PET-MAD, where later ones have 112."], "first_starts_that_became_something_else_on_PET-MAD": {"cyclo[C(CH2CH3)(SiI)CHCHCHCH]* + I*": 33, "[CH3][CH2][C]12[CH][CH][CH][CH]1[Si]2([I])[I]*": 4, "cyclo[C(CH2CH3)(Si)CHCHCHCH]* + 2 I*": 4, "cyclo[C(CH2CH3)CH(SiI2)CHCHCH]*": 3, "others": 14}, "formation_energy_eV": {"reaction": "7 CH4(g) + SiH4(g) + 2 HI(g) → cyclo[C(CH2CH3)(SiI2)CHCHCHCH]* + 12.5 H2(g)", "rev-vdW-DF2": 2.4, "r²SCAN+rVV10": 2.89, "optB88-vdW": 2.49, "RPBE": 5.94, "range": "3.54 eV, 103% of their mean size (0.49 eV without RPBE)", "signs": "agree"}, "in_rev-vdW-DF2": {"bonded": "Si to 2 Ni and 1 Si; I to 1 Ni; C to 1 Ni (×2); C to 1 Si (×2)", "bonds_to_the_slab_Å": {"Si9–Ni(s)": [2.25, 2.34], "Si9–Si(s)": [2.81], "I10–Ni(s)": [2.67], "C12–Ni(s)": [2.19], "C14–Ni(s)": [2.21], "C16–Si(s)": [1.94], "C18–Si(s)": [1.96]}, "own_bonds_Å": {"C1–C5": 1.53, "C5–C8": 1.55, "C8–Si9": 1.93, "Si9–I10": 2.7, "Si9–I11": 2.56, "C8–C12": 1.53, "C12–C14": 1.39, "C14–C16": 1.5, "C8–C18": 1.57, "C16–C18": 1.56}, "bader_charge_e": -1.18, "bader_charges_e": {"C1": 0.03, "C5": 0.05, "C8": -0.57, "Si9": 1.33, "I10": -0.33, "I11": -0.4, "C12": -0.11, "C14": -0.12, "C16": -0.57, "C18": -0.6}, "work_function_eV": {"clean": 5.02, "with_it": 4.4}, "d_band_centre_of_the_bonded_atoms_when_clean_eV": -1.77, "largest_move_of_a_slab_atom_Å": 0.36, "poses_and_their_eV_above_it_on_the_structures_mesh": [["Si to 2 Ni and 1 Si; I to 1 Ni; C to 1 Ni (×2); C to 1 Si (×2)", 0.0], ["Si to 2 Ni and 1 Si; I to 1 Ni; C to 1 Si (×2); C to 1 Ni (×2)", 0.01], ["Si to 1 Ni; I to 1 Ni; C to 1 Si (×2); C to 1 Ni (×2)", 0.07]], "structure_Å": "C1 0.00 0.00 5.09; H2 0.05 -1.09 5.01; H3 1.01 0.40 4.92; H4 -0.28 0.25 6.12; C5 -1.02 0.58 4.12; H6 -1.15 1.66 4.33; H7 -2.00 0.11 4.29; C8 -0.70 0.46 2.61; Si9 -0.56 -1.28 1.80; I10 -2.91 -2.28 2.68; I11 1.16 -2.87 2.83; C12 0.52 1.32 2.29; H13 1.48 1.12 2.77; C14 0.11 2.59 1.91; H15 0.67 3.49 2.19; C16 -1.37 2.66 1.68; H17 -1.83 3.25 2.49; C18 -1.83 1.16 1.77; H19 -2.80 1.09 2.29; Si(s) -2.06 0.30 0.03; Ni(s) 0.07 -0.69 -0.27; Ni(s) -2.03 -2.12 0.17; Ni(s) 1.18 1.63 0.23; Si(s) -2.00 3.45 0.02"}, "doubts": ["Some of these results are doubtful; see the notes after them."], "notes_on_the_results": {"doubts": ["In DFT 1 of its 4 starts didn't stay whole, and the lowest of those became cyclo[C(CH2CH3)(SiI)CHCHCHCH]* + I*, so this minimum may be a high and short-lived one, whose energy is no guide to how strongly the face binds it."]}, "run_times": ["a search for a fragment's poses with the learned potential PET-MAD (139 atoms): 859 s on 16 vCPUs (AMD EPYC).", "relaxations with a learned potential, and not DFT (139 atoms): 49 s on one shared H100.", "rev-vdW-DF2 relaxation of a slab, 5 runs (120 to 139 atoms): 128 to 669 s each on 16 vCPUs (AMD EPYC, Intel Xeon).", "rev-vdW-DF2 single point on a slab, with a search for lower electronic states, 3 runs (120 to 139 atoms): 95 to 746 s each on 16 vCPUs (AMD EPYC, Intel Xeon).", "r²SCAN+rVV10 single point on a slab, with a search for lower electronic states, 2 runs (120 to 139 atoms): 443 to 472 s each on 16 vCPUs (AMD EPYC, Intel Xeon).", "optB88-vdW single point on a slab, with a search for lower electronic states, 2 runs (120 to 139 atoms): 124 to 161 s each on 16 vCPUs (AMD EPYC).", "RPBE single point on a slab, with a search for lower electronic states, 2 runs (120 to 139 atoms): 119 to 165 s each on 16 vCPUs (Intel Xeon).", "a run of the DFT code that needed more memory (139 atoms): 2,214 s on 16 vCPUs (Intel Xeon).", "rev-vdW-DF2 single point on a slab, with a search for lower electronic states (139 atoms): 721 s on 32 vCPUs (Intel Xeon).", "rev-vdW-DF2 force constants of an adsorbate by finite differences in the DFT code, 4 runs (139 atoms): 984 to 1,877 s each on 16 vCPUs (AMD EPYC, Intel Xeon)."]}